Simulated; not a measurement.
{"material": "Ag(111) on YF₃(010) (β-YF₃ structure)", "family": "metal films on oxides and halides", "design": {"metal": "Ag(111)", "substrate": "YF3(010)"}, "interface": "Ag(111) on YF₃(010) (β-YF₃ structure)", "metal_structure": "fcc", "model": "A clean film on a clean face, at 0 K. It is strained to a common cell with at least six of its atoms to a layer, and never to a smaller one or a multiple of that, even where the two lattices match, so it usually meets the face at many different sites. The work of adhesion is the work to part them, or twice the metal's surface energy if that is less. The contact angle follows from it by the Young–Dupré equation.", "method": "r²SCAN+rVV10 with PAW at 450 eV, in the DFT code. The learned potential PET-MAD searched for the face's reconstruction and the film's placing, and DFT relaxed the lowest that it found, with the ceramic's lower half held and the film's outer layers rigid. There is no dipole correction. Each material's crystal and surface energy, and an insulator's band edges, were calculated once beforehand, and aren't among this design's timed runs.", "check_against_measurements": {"summary": "The work of adhesion was compared with published wetting, mostly read at second hand (Harding 1970, Ogino 1973, Li 1992, Gladkikh 2015, and others). Nearly all is of liquid drops, whose works were divided by 0.78, the median ratio of the liquids' measured tensions to the calculated surface energies. On 46 pairs, changes were 0.73 J/m² off, against 0.84 for predicting none, but changes of substrate alone were no better than predicting none, and Fe, Co and Ni on silica came out about 1 J/m² too low. So the least change is supported only for a change of metal. A single contact angle, fitted to all pairs, does better, at 0.60. Pairs that reacted in the laboratory were left out, though some are allowed here, such as Ti on MgO. The angle was not scored, and the height and the barrier are unchecked. Three pairs that were found later, on Y₂O₃ and BaTiO₃, were missed by 0.4 to 0.6 J/m², and leave those figures nearly as they are. Only 16 of the listed crystals were compared, so the rest are unchecked, as are films of Sb, Bi and compounds.", "properties": {"work of adhesion": {"bar": "missed, with an error in a change of 0.73 J/m² where at most 0.45 was allowed, and 73% of signs right where 80% were needed", "least_change_taken_as_resolved": "0.8 J/m²"}}, "failed": {"a work of adhesion's change between two substrates": "an error in a change of 0.68 J/m², against a bar of 0.45 and 0.60 for predicting no change"}}, "work_of_adhesion_J_per_m2": 0.38, "work_to_part_J_per_m2": 0.38, "work_to_part_before_sides_relax_J_per_m2": 0.38, "work_to_part_by_PET_MAD_J_per_m2": 0.23, "given_back_as_sides_relax_J_per_m2": {"film": 0.0, "ceramic": 0.0}, "contact_angle_degrees": 134, "metal_surface_energy_J_per_m2": 1.24, "ceramic_surface_energy_mean_of_both_faces_J_per_m2": 0.81, "first_layer_above_highest_ceramic_atom_angstrom": 2.64, "first_layer_to_nearest_ceramic_atom": {"Ag–F": {"least_angstrom": 2.66, "mean_angstrom": 3.04, "film_atoms": 11, "film_atoms_near_the_least": 6, "near_means_within_angstrom": 0.35}, "Ag–Y": {"least_angstrom": 3.96, "mean_angstrom": 4.18, "film_atoms": 11, "film_atoms_near_the_least": 8, "near_means_within_angstrom": 0.35}}, "in_the_top_angstrom_of_a_cell_of_the_bare_face": "2 F", "area_angstrom2": 83.0, "film_principal_strains": [0.0409, 0.0079], "angle_as_laid_between_film_shortest_in_plane_bond_and_face_shortest_repeat_degrees": 22.7, "k_mesh": [3, 3, 1], "electron_barrier_with_HSE06_edges_eV": 3.69, "ceramic_HSE06_gap_on_its_mesh_eV": 10.32, "barrier_range_over_the_middle_atoms_eV": 0.04, "barrier_definition": "The bulk's HSE06 conduction edge, lined up on the electrostatic potential at the slab's middle atoms, less the slab's r²SCAN+rVV10 Fermi level. The range is the span of those atoms' line-ups. That span is between single sites of a thin, relaxed slab, and isn't the mean's error. In 173 test designs the innermost atoms alone moved the mean by at most about 0.25 eV.", "bulk_HSE06_and_r2SCAN_edges_seconds_on_16_CPUs": 31, "crystals": ["YF₃ is indexed in Pnma, with a = 6.364 Å, b = 6.838 Å, c = 4.347 Å, as DFT relaxed it. It started from the Crystallography Open Database's entry 4124705, which PET-MAD relaxed first."], "structure_relaxed_by_PET_MAD": {"cell_angstrom": [[4.347, 6.364, 0.0], [-8.694, 6.364, 0.0], [0.0, 0.0, 33.451]], "elements": ["F", "F", "F", "F", "F", "F", "Y", "Y", "Y", "Y", "Y", "Y", "F", "F", "F", "F", "F", "F", "F", "F", "F", "F", "F", "F", "F", "F", "F", "F", "F", "F", "Y", "Y", "Y", "Y", "Y", "Y", "F", "F", "F", "F", "F", "F", "F", "F", "F", "F", "F", "F", "F", "F", "F", "F", "F", "F", "Y", "Y", "Y", "Y", "Y", "Y", "F", "F", "F", "F", "F", "F", "F", "F", "F", "F", "F", "F", "F", "F", "F", "F", "F", "F", "Y", "Y", "Y", "Y", "Y", "Y", "F", "F", "F", "F", "F", "F", "F", "F", "F", "F", "F", "F", "Ag", "Ag", "Ag", "Ag", "Ag", "Ag", "Ag", "Ag", "Ag", "Ag", "Ag", "Ag", "Ag", "Ag", "Ag", "Ag", "Ag", "Ag", "Ag", "Ag", "Ag", "Ag", "Ag", "Ag", "Ag", "Ag", "Ag", "Ag", "Ag", "Ag", "Ag", "Ag", "Ag", "Ag", "Ag", "Ag", "Ag", "Ag", "Ag", "Ag", "Ag", "Ag", "Ag", "Ag"], "positions_angstrom": [[-0.607, 7.376, 5.5], [-4.954, 7.376, 5.5], [-0.607, 1.011, 5.5], [-1.57, 10.558, 5.5], [2.777, 4.194, 5.5], [-1.57, 4.194, 5.5], [-4.697, 5.563, 6.757], [-4.697, 11.927, 6.757], [-0.35, 5.563, 6.757], [-1.827, 8.745, 6.757], [-6.174, 8.745, 6.757], [-1.827, 2.38, 6.757], [-3.895, 9.683, 6.714], [0.452, 3.318, 6.714], [-3.895, 3.318, 6.714], [-2.629, 6.5, 6.714], [-6.976, 6.5, 6.714], [1.718, 6.5, 6.714], [-1.617, 10.6, 8.074], [2.73, 4.236, 8.074], [-1.617, 4.236, 8.074], [-0.559, 7.418, 8.074], [-4.906, 7.418, 8.074], [-0.559, 1.054, 8.074], [-2.703, 8.503, 8.891], [-7.05, 8.503, 8.891], [-2.703, 2.139, 8.891], [-3.82, 11.685, 8.892], [0.527, 5.321, 8.892], [-3.82, 5.321, 8.892], [-4.066, 7.196, 10.19], [0.281, 0.831, 10.19], [0.281, 7.196, 10.19], [-2.457, 10.378, 10.19], [1.89, 4.013, 10.19], [-2.456, 4.013, 10.19], [-0.378, 9.407, 10.198], [-4.725, 9.407, 10.198], [-0.378, 3.042, 10.198], [-6.144, 6.225, 10.198], [2.55, 6.225, 10.198], [-1.797, 6.225, 10.198], [-3.833, 11.672, 11.468], [0.514, 5.308, 11.468], [-3.833, 5.308, 11.468], [-2.687, 8.49, 11.468], [-7.034, 8.49, 11.468], [-2.687, 2.126, 11.468], [-0.503, 7.409, 12.384], [-4.849, 7.409, 12.385], [-0.502, 1.045, 12.384], [-1.668, 10.59, 12.384], [2.677, 4.225, 12.386], [-1.668, 4.226, 12.384], [-4.61, 5.507, 13.62], [-4.612, 11.87, 13.62], [-0.264, 5.507, 13.62], [-1.909, 8.689, 13.62], [-6.256, 8.687, 13.622], [-1.908, 2.325, 13.619], [-3.974, 9.663, 13.66], [0.373, 3.297, 13.662], [-3.973, 3.299, 13.659], [-2.542, 6.48, 13.662], [-6.891, 6.478, 13.661], [1.804, 6.478, 13.66], [-1.642, 10.568, 14.964], [2.704, 4.2, 14.97], [-1.644, 4.206, 14.962], [-0.525, 7.39, 14.964], [-4.874, 7.385, 14.967], [-0.529, 1.02, 14.966], [-2.721, 8.479, 15.806], [-7.065, 8.47, 15.808], [-2.715, 2.114, 15.804], [-3.8, 11.658, 15.807], [0.548, 5.295, 15.806], [-3.802, 5.295, 15.808], [-4.024, 7.162, 17.082], [0.315, 0.799, 17.078], [0.326, 7.166, 17.075], [-2.489, 10.348, 17.077], [1.846, 3.975, 17.084], [-2.49, 3.986, 17.079], [-0.433, 9.401, 17.179], [-4.791, 9.391, 17.187], [-0.434, 3.039, 17.168], [-6.076, 6.213, 17.182], [2.606, 6.212, 17.179], [-1.731, 6.224, 17.168], [-3.75, 11.698, 18.39], [0.585, 5.331, 18.392], [-3.734, 5.342, 18.401], [-2.76, 8.525, 18.39], [-7.134, 8.512, 18.4], [-2.756, 2.162, 18.391], [-2.086, 3.015, 20.933], [-2.485, 5.907, 20.934], [-5.258, 7.08, 20.958], [0.664, 1.884, 20.932], [-0.139, 7.671, 20.976], [-2.889, 8.807, 20.931], [-5.646, 9.971, 20.956], [0.269, 4.78, 20.923], [-4.868, 4.189, 20.943], [-3.274, 11.712, 20.925], [2.658, 6.491, 20.957], [-1.011, 1.713, 23.264], [-1.407, 4.603, 23.251], [-4.177, 5.762, 23.274], [-6.951, 6.922, 23.266], [0.96, 6.341, 23.274], [-1.819, 7.498, 23.272], [-4.568, 8.655, 23.271], [1.349, 3.457, 23.263], [0.569, 9.24, 23.276], [-2.207, 10.392, 23.252], [-4.959, 11.547, 23.271], [0.06, 0.398, 25.598], [-0.335, 3.291, 25.598], [-3.101, 4.448, 25.598], [-5.867, 5.605, 25.598], [2.036, 5.027, 25.598], [-0.73, 6.184, 25.598], [-3.496, 7.341, 25.598], [-6.262, 8.498, 25.598], [1.641, 7.92, 25.598], [-1.125, 9.077, 25.598], [-3.891, 10.234, 25.598], [-2.047, 3.098, 27.951], [-2.442, 5.991, 27.951], [-5.208, 7.148, 27.951], [0.719, 1.941, 27.951], [-0.071, 7.727, 27.951], [-2.838, 8.884, 27.951], [-5.604, 10.041, 27.951], [0.324, 4.834, 27.951], [-4.813, 4.255, 27.951], [-3.233, 11.777, 27.951], [2.695, 6.57, 27.951]]}, "structure_relaxed_by_DFT": {"cell_angstrom": [[4.347, 6.364, 0.0], [-8.694, 6.364, 0.0], [0.0, 0.0, 33.451]], "elements": ["F", "F", "F", "F", "F", "F", "Y", "Y", "Y", "Y", "Y", "Y", "F", "F", "F", "F", "F", "F", "F", "F", "F", "F", "F", "F", "F", "F", "F", "F", "F", "F", "Y", "Y", "Y", "Y", "Y", "Y", "F", "F", "F", "F", "F", "F", "F", "F", "F", "F", "F", "F", "F", "F", "F", "F", "F", "F", "Y", "Y", "Y", "Y", "Y", "Y", "F", "F", "F", "F", "F", "F", "F", "F", "F", "F", "F", "F", "F", "F", "F", "F", "F", "F", "Y", "Y", "Y", "Y", "Y", "Y", "F", "F", "F", "F", "F", "F", "F", "F", "F", "F", "F", "F", "Ag", "Ag", "Ag", "Ag", "Ag", "Ag", "Ag", "Ag", "Ag", "Ag", "Ag", "Ag", "Ag", "Ag", "Ag", "Ag", "Ag", "Ag", "Ag", "Ag", "Ag", "Ag", "Ag", "Ag", "Ag", "Ag", "Ag", "Ag", "Ag", "Ag", "Ag", "Ag", "Ag", "Ag", "Ag", "Ag", "Ag", "Ag", "Ag", "Ag", "Ag", "Ag", "Ag", "Ag"], "positions_angstrom": [[-0.607, 7.376, 5.5], [-4.954, 7.376, 5.5], [-0.607, 1.011, 5.5], [-1.57, 10.558, 5.5], [2.777, 4.194, 5.5], [-1.57, 4.194, 5.5], [-4.697, 5.563, 6.757], [-4.697, 11.927, 6.757], [-0.35, 5.563, 6.757], [-1.827, 8.745, 6.757], [-6.174, 8.745, 6.757], [-1.827, 2.38, 6.757], [-3.895, 9.683, 6.714], [0.452, 3.318, 6.714], [-3.895, 3.318, 6.714], [-2.629, 6.5, 6.714], [-6.976, 6.5, 6.714], [1.718, 6.5, 6.714], [-1.617, 10.6, 8.074], [2.73, 4.236, 8.074], [-1.617, 4.236, 8.074], [-0.559, 7.418, 8.074], [-4.906, 7.418, 8.074], [-0.559, 1.054, 8.074], [-2.703, 8.503, 8.891], [-7.05, 8.503, 8.891], [-2.703, 2.139, 8.891], [-3.82, 11.685, 8.892], [0.527, 5.321, 8.892], [-3.82, 5.321, 8.892], [-4.066, 7.196, 10.19], [0.281, 0.831, 10.19], [0.281, 7.196, 10.19], [-2.457, 10.378, 10.19], [1.89, 4.013, 10.19], [-2.456, 4.013, 10.19], [-0.378, 9.407, 10.198], [-4.725, 9.407, 10.198], [-0.378, 3.042, 10.198], [-6.144, 6.225, 10.198], [2.55, 6.225, 10.198], [-1.797, 6.225, 10.198], [-3.833, 11.672, 11.468], [0.514, 5.308, 11.468], [-3.833, 5.308, 11.468], [-2.687, 8.49, 11.468], [-7.034, 8.49, 11.468], [-2.687, 2.126, 11.468], [-0.509, 7.419, 12.342], [-4.856, 7.419, 12.342], [-0.509, 1.055, 12.342], [-1.664, 10.602, 12.341], [2.681, 4.237, 12.342], [-1.664, 4.237, 12.342], [-4.625, 5.529, 13.614], [-4.627, 11.893, 13.614], [-0.279, 5.53, 13.615], [-1.894, 8.711, 13.614], [-6.242, 8.71, 13.615], [-1.895, 2.347, 13.615], [-3.97, 9.682, 13.609], [0.376, 3.317, 13.611], [-3.97, 3.318, 13.609], [-2.55, 6.501, 13.609], [-6.897, 6.5, 13.61], [1.797, 6.5, 13.608], [-1.642, 10.587, 14.916], [2.704, 4.219, 14.918], [-1.644, 4.223, 14.916], [-0.531, 7.405, 14.918], [-4.877, 7.404, 14.917], [-0.533, 1.037, 14.918], [-2.731, 8.492, 15.738], [-7.076, 8.484, 15.739], [-2.729, 2.125, 15.739], [-3.792, 11.67, 15.74], [0.558, 5.309, 15.738], [-3.792, 5.307, 15.74], [-4.021, 7.167, 17.054], [0.321, 0.801, 17.053], [0.327, 7.168, 17.056], [-2.494, 10.351, 17.049], [1.844, 3.978, 17.053], [-2.497, 3.987, 17.054], [-0.434, 9.405, 17.094], [-4.789, 9.399, 17.099], [-0.436, 3.038, 17.086], [-6.081, 6.22, 17.095], [2.607, 6.217, 17.103], [-1.736, 6.226, 17.092], [-3.767, 11.694, 18.297], [0.565, 5.322, 18.294], [-3.764, 5.335, 18.303], [-2.744, 8.52, 18.294], [-7.11, 8.51, 18.302], [-2.742, 2.157, 18.298], [-2.084, 3.005, 20.936], [-2.479, 5.893, 20.934], [-5.257, 7.064, 20.954], [0.659, 1.862, 20.939], [-0.131, 7.65, 20.96], [-2.888, 8.79, 20.934], [-5.646, 9.953, 20.952], [0.27, 4.758, 20.925], [-4.872, 4.169, 20.933], [-3.272, 11.695, 20.934], [2.657, 6.475, 20.944], [-1.018, 1.701, 23.236], [-1.414, 4.594, 23.228], [-4.176, 5.749, 23.237], [-6.954, 6.913, 23.237], [0.958, 6.332, 23.237], [-1.818, 7.488, 23.24], [-4.571, 8.643, 23.238], [1.348, 3.446, 23.233], [0.565, 9.228, 23.237], [-2.209, 10.383, 23.228], [-4.966, 11.537, 23.238], [0.059, 0.408, 25.521], [-0.336, 3.301, 25.521], [-3.102, 4.458, 25.521], [-5.868, 5.615, 25.521], [2.035, 5.037, 25.521], [-0.731, 6.194, 25.521], [-3.497, 7.351, 25.521], [-6.264, 8.508, 25.521], [1.64, 7.93, 25.521], [-1.126, 9.087, 25.521], [-3.892, 10.244, 25.521], [-2.048, 3.108, 27.874], [-2.444, 6.001, 27.874], [-5.21, 7.158, 27.874], [0.718, 1.951, 27.874], [-0.073, 7.737, 27.874], [-2.839, 8.894, 27.874], [-5.605, 10.051, 27.874], [0.323, 4.844, 27.874], [-4.815, 4.265, 27.874], [-3.234, 11.787, 27.874], [2.694, 6.579, 27.874]]}, "run_times": ["search of a film's placings with PET-MAD (140 atoms): 82 s on 16 vCPUs (AMD EPYC).", "r²SCAN+rVV10 relaxation of a slab, 5 runs (44 to 140 atoms): 51 to 443 s each on 16 vCPUs (AMD EPYC, Intel Xeon).", "r²SCAN+rVV10 levels of a slab (140 atoms): 95 s on 16 vCPUs (AMD EPYC)."]}